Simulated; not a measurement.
{"formula": "Ti2RhZn", "space_group": "P4/mmm", "property": "optical response and colour of a metal", "method": {"name": "r²SCAN", "program": "dft", "known_error": "In our tests on 21 metals, its reflectance near 633 nm missed the measured one by 4 percentage points in the median, but by 19 to 28 in copper, TiN and AuAl₂, and in an earlier test by 38 in VN."}, "notes": ["The spectrum is that of independent particles, without local fields or spin–orbit coupling. The free electrons' damping isn't calculated, but taken as 0.1 eV. The transitions between bands are smeared by 0.1 eV, and their lifetimes, which would smooth peaks and dips, are left out.", "A reflectance is a flat surface's at normal incidence, and the colour is that of its mirror reflection in daylight. They and ε are means over polarisations. The film is free-standing and has that mean ε, and the sunlight is AM1.5G. The sphere is far smaller than the wavelength, and a value for a range is a mean over photon energy. The dip is the lowest clear local minimum from 390 to 750 nm, and its place is only rough.", "The lowest plasmon is taken as the first energy at which ε₁ rises through zero with an ε₂ under 2, or under 5 if that zero is sharp. The strongest peak of energy loss can lie far higher."], "structure": {"cell": {"a": 4.34, "c": 3.184}, "sites": [["Ti", "2e", 0, 0.5, 0.5], ["Rh", "1a", 0, 0, 0], ["Zn", "1c", 0.5, 0.5, 0]], "relaxed_in": "r²SCAN", "starting_structure": "a calculated one from the Alexandria database"}, "values": {"unscreened_plasma_energy_of_free_electrons_eV": 4.37, "least_unscreened_plasma_energy_over_polarisations_eV": 3.93, "polarisation_of_plasmon_and_onset": "along c", "lowest_plasmon_eV": 6.76, "interband_onset_eV": null, "reflectance_percent": {"450 nm": 43, "550 nm": 53, "633 nm": 61, "650 nm": 61}, "permittivity_at_633_nm": {"ε1": -5.8, "ε2": 21}, "dip_in_reflectance": {"wavelength_nm": 420, "reflectance_percent": 41}, "interband_ε2": {"0.5 eV": 22, "0.75 eV": 38, "1 eV": 47, "1.25 eV": 36, "1.5 eV": 32, "2 eV": 20, "3 eV": 13, "5 eV": 9.3}, "plasmonic_quality_−ε1/ε2_at_633_nm": 0.27, "colour_CIELAB": {"L*": 78, "a*": 4, "b*": 11, "C*": 12}, "sunlight_absorbed_by_an_opaque_piece_percent": 42, "daylight_through_a_10_nm_film_percent": 28, "width_of_hyperbolic_range_eV": 0.0, "absorption_of_a_small_sphere_in_water_um2_per_um3": {"400 to 700 nm": 16, "700 to 1350 nm": 4.3}, "mean_interband_ε2_from_800_to_2500_nm": 37}, "ground_state": {"method": "r²SCAN", "program": "dft", "energy_above_hull_meV_per_atom": 89, "magnetic_order": "none"}, "notes_on_the_results": {"notes": ["The free electrons' plasma energy is 4.37 eV (3.9 across c and 5.1 along c). The plasmon is given for light polarised along c, where the crystal conducts best. That polarisation's ε₁ first rises through zero at 1.80 eV, but with an ε₂ of 19 that is too damped to count as a plasmon. The lowest zero that is sharp, or has little loss, is the plasmon at 6.76 eV. By axis, the lowest plasmons are: none under 8 eV (a zero at 0.54 eV is too damped) across c and 6.76 eV (a zero at 1.80 eV is too damped) along c.", "Up to 8 eV, the mean ε₂ of the transitions between bands has local peaks of 49 at 1.0 eV and 18 at 3.7 eV. For light polarised along c, the ε₂ of the transitions between bands is already over 1 at 0.3 eV, the lowest energy that is looked at, so no onset is given. A clear window, in which it stays under 1 just above the plasmon, is looked for only where the plasmon lies under 5 eV.", "At 633 nm, depending on the polarisation, it reflects 64% across c and 55% along c, a contrast of 9 points.", "Between 0.5 and 5 eV, a small sphere of it in water absorbs with its most prominent peak at 2.76 eV, where its cross-section for each volume is 20 μm² per μm³ and ε is 1.4 + 11i for the polarisation that absorbs most. By 5 eV that cross-section has risen further, to 61. The sphere's plasmon needs ε₁ near −3.5 and a small ε₂.", "From 0.54 eV to 1.18 eV, ε₁ is negative for one polarisation and positive for another, and that is the widest of several such stretches. But to count as hyperbolic it has to be larger in size than ε₂ in both, and no such range is 0.05 eV wide. Within that stretch it comes nearest at 0.64 eV, where ε is 15 + 36i across c and −18 + 40i along c."]}, "run_times": {"this_property": ["r²SCAN single point with independent-particle optics (4 atoms, 980 k-points, 490-point k-mesh for the optics, 63 bands, k·p interpolation between the k-points): 20 s on 4 vCPUs (Intel Xeon)."]}}